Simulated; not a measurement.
{"formula": "CoNiPt", "space_group": "Imm2", "property": "magnetocrystalline anisotropy and orbital moments", "method": {"name": "r²SCAN with spin–orbit coupling, in the projected form, by second variation, summed by tetrahedra", "program": "dft", "known_error": "On 20 ferromagnetic metals in our tests, given their measured structures and orders, it had the measured easy direction for 16 and the anisotropy constant within a factor of two for 10, but another order can reverse its sign. r²SCAN has no unique form for spins that can tilt. On 60 random magnets with small cells, in the DFT code but with smearing, older PAW data and coarser k-meshes, the spin–orbit part in its multicollinear form, which we trust less, differed from the projected form's by a median of 21%, and had the other sign for 6. In the projected form, second variation came within 10% of self-consistent runs for 56 of the 58 of those that had both."}, "notes": ["The anisotropy field is 2K/M, the magnetic hardness is √(K/μ₀M²), and the bound on the energy product is for a coercivity as large as that field.", "The anisotropy is for 0 K, and includes the dipolar energy. We haven't tested the orbital moments against measurements.", "The remaining notes are on the crystal's structure and ground state.", "r²SCAN puts the magnetic metals Cr, Fe and Co too low in energy beside many of their compounds, so one that has been made can seem unstable, most of all where that element is among its competing phases.", "r²SCAN can give a metal moments that are too large, or that the real one lacks, and can choose the wrong order."], "caution": "Some of these results are doubtful; see the notes after them.", "values": {"anisotropy_constant_MJ_per_m3": 1.57, "anisotropy_energy_meV_per_magnetic_atom": 0.18, "easy_axis": "c", "hard_axis": "a", "direction_is_clear_of_the_k_point_error": true, "anisotropy_field_T": 4.1, "magnetic_hardness_parameter": 1.46, "bound_on_the_energy_product_kJ_per_m3": 183, "spin_magnetisation_T": 0.96, "orbital_moments_μB": {"spins along c": {"Co": 0.07, "Ni": 0.039, "Pt": 0.085}, "spins along b": {"Co": 0.1, "Ni": 0.035, "Pt": 0.091}}}, "structure": {"cell": {"a": 2.632, "b": 3.611, "c": 7.828}, "sites": [["Co", "2a", 0, 0, 0], ["Ni", "2a", 0, 0, 0.344], ["Pt", "2a", 0, 0, 0.6718]], "relaxed_in": "r²SCAN", "starting_structure": "a calculated one from the Alexandria database"}, "ground_state": {"method": "r²SCAN", "program": "dft", "energy_above_hull_meV_per_atom": 25, "magnetic_order": "ferromagnetic"}, "notes_on_the_results": {"notes": ["Spin–orbit coupling is added to the collinear state by second variation. In r²SCAN the spin moments within atomic spheres are Co 2.11, Ni 0.81, Pt 0.37 μB. The magnetic atoms are taken to be those of Co and Ni.", "The easiest direction is c. Spins along b cost 0.182 meV per magnetic atom more, and along a, the hardest, 0.551. The barrier between the first two is K = 1.57 MJ/m³, to within about 0.30 from the k-points and how they are summed.", "In meV per magnetic atom, the energy along b less that along c is made of +0.191 from spin–orbit coupling in second variation with smearing, −0.006 from removing the smearing and −0.003 from the dipolar fields between the atoms (without a sample's shape). Half the change in each element's spin–orbit energy is Co −0.367, Ni −0.022, Pt +0.554. That splits what two elements cause together equally between them, and would add up to the first part if second order were exact.", "Orbital moments are means over a site's atoms, projected on orthogonalised (Löwdin) atomic orbitals, in second variation, and positive where parallel to the atom's spin.", "The elements' parts nearly cancel, so second variation may be far off a self-consistent result.", "The dipolar part is summed over the spin density of the run without spin–orbit coupling. It leaves out each atom's field on itself, taking an atom to be all the points that lie nearest to it.", "In its projected form, r²SCAN sees the spin density only along the direction that is being tested, so a tilt of the spins away from that direction has no exchange field.", "The finest k-mesh has 29,160 points. The directions' energies are summed on it by tetrahedra, which have no smearing but converge more slowly with the k-mesh. The density, the spin and orbital moments and the elements' shares have a Gaussian smearing of 0.1 eV. The PAW data and the cutoff, of 627 eV, are the defaults of the DFT code."]}, "run_times": {"this_property": ["r²SCAN single point (3 atoms, 1,080 k-points, spin-polarised): 52 s on 4 vCPUs (Intel Xeon).", "NumPy and SciPy, dipolar sum over the spin density: 2 s on 4 vCPUs (Intel Xeon).", "r²SCAN single point with force-theorem magnetic anisotropy, continued from the converged state, 2 runs (3 atoms, 1,080 k-points, spin-polarised): 3.2 min (8,640-point k-mesh for the non-self-consistent bands) and 6.9 min (29,160-point k-mesh for the non-self-consistent bands) on 4 vCPUs (Intel Xeon).", "Together these used 44 vCPU-minutes."]}}